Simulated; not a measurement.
{"formula": "SrPt2ZnGa", "space_group": "I-4m2", "property": "orbital make-up of the electronic states", "method": {"name": "r²SCAN, with Löwdin's projections of the states", "program": "our DFT code", "known_error": "In our tests on 61 crystals, our DFT code and VASP agreed within 0.05 eV on a centre and 1 point on a share nine times in ten, but another choice of orbitals often changes a share by 10 to 60% of itself, and typically moves a centre by 0.1 eV, or by 0.3 for an early metal's d and 0.7 for a metal's p."}, "notes": ["Our DFT code projects the states on free atoms' orbitals, made orthogonal by Löwdin's method, and our own script averages over energy, so counts and shares are approximate.", "A shell's centre is the mean energy of the middle 80% of its filled states, over all its element's atoms, and its marks are the means around their 10% and 90% points. Its count includes its share of the bonds, so a formally empty shell has one too.", "In our tests against measurement (in arXiv:1505.05245 and arXiv:2007.11150), r²SCAN put the d states of Zn and Cd 1.6 to 3.2 eV too high.", "Energies are from the Fermi level, and states are counted down to −12 eV, or −17 for Zn 3d, Ga 4s and Ga 4p. A shell may have gaps between its marks, so its centre is a mean and needn't be a level. Weight in a distant band can pull a mark far out, and the centre too.", "Densities of states are of both spins, and are converged to about 5%, except beside narrow peaks and in dips. Those at the Fermi level are averaged over about 0.1 eV, so beside a steep edge they take in its tail.", "The rest of the states lies in shells that aren't named, such as most elements' outer s, or in no orbital, as between the atoms. Most metals' empty p shells aren't projected on, so their neighbours' counts and shares take in part of that weight.", "The empty d shell of Sr is projected on for the shares, and not for the counts.", "The d shell of Sr is wide enough to take in part of the neighbours' states, so its weight at the Fermi level can be too high.", "These states are calculated without spin–orbit coupling, which would split Pt 5d."], "structure": {"cell": {"a": 4.259, "c": 10.969}, "sites": [["Sr", "2a", 0, 0, 0], ["Pt", "4e", 0, 0, 0.3773], ["Zn", "2c", 0, 0.5, 0.25], ["Ga", "2d", 0, 0.5, 0.75]], "relaxed_in": "r²SCAN", "starting_structure": "a calculated one from the Alexandria database"}, "values": {"filled_shells": {"Pt 5d": {"electrons_per_atom": 9.2, "centre_eV": -3.32, "lower_mark_eV": -4.9, "upper_mark_eV": -1.9}, "Zn 3d": {"electrons_per_atom": 10.0, "centre_eV": -7.36, "lower_mark_eV": -7.5, "upper_mark_eV": -6.7}, "Ga 4s": {"electrons_per_atom": 1.4, "centre_eV": -6.63, "lower_mark_eV": -8.8, "upper_mark_eV": -1.3}, "Ga 4p": {"electrons_per_atom": 2.4, "centre_eV": -3.6, "lower_mark_eV": -6.6, "upper_mark_eV": -0.4}}, "states_at_the_fermi_level_per_eV_per_atom": 0.4, "mean_states_per_eV_per_atom_in_ranges_from_the_fermi_level": {"−1.5 to 0 eV": 0.35, "−0.3 to 0 eV": 0.4, "0 to 0.3 eV": 0.42, "0 to 1.5 eV": 0.44}, "shares_at_the_fermi_level_percent": {"Ga 4p": 27, "Pt 5d": 26, "Sr 4d": 17, "Ga 4s": 4, "the rest": 26}, "states_at_the_fermi_level_per_eV_per_atom_of_its_element": {"Sr 4d": 0.34, "Pt 5d": 0.27, "Zn 3d": 0.009, "Ga 4s": 0.08, "Ga 4p": 0.54}}, "ground_state": {"method": "r²SCAN", "program": "our DFT code", "energy_above_hull_meV_per_atom": 28, "magnetic_order": "none"}, "notes_on_the_results": {"notes": ["Within 1.5 eV of the Fermi level the density of states, per eV and atom and averaged over about 0.1 eV, is highest (0.46) at +0.65 eV. Within 1.5 eV of the Fermi level it is lowest (0.29) at −1.10 eV."]}, "run_times": {"this_property": ["Our DFT code, r²SCAN single point with density of states, 2 runs (5 atoms, 9×9×9 k-mesh, 17×17×17 k-mesh for the density of states): 61 to 70 s each on 4 vCPUs (AMD EPYC).", "Of these, the runs added for the analysis of the shells (methods run: r²SCAN) used 4.7 vCPU-minutes.", "Of these, the runs added for the analysis of the Fermi level (methods run: r²SCAN) used 4.1 vCPU-minutes.", "A calculation may also rest on runs that weren't added for it."]}}